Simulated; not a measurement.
{"formula": "Sr2PtGa3", "space_group": "P6_3/mmc", "property": "orbital make-up of the electronic states", "method": {"name": "r²SCAN, with Löwdin's projections of the states", "program": "our DFT code", "known_error": "In our tests on 61 crystals, our DFT code and VASP agreed within 0.05 eV on a centre and 1 point on a share nine times in ten, but another choice of orbitals often changes a share by 10 to 60% of itself, and typically moves a centre by 0.1 eV, or by 0.3 for an early metal's d and 0.7 for a metal's p."}, "notes": ["Our DFT code projects the states on free atoms' orbitals, made orthogonal by Löwdin's method, and our own script averages over energy, so counts and shares are approximate.", "A shell's centre is the mean energy of the middle 80% of its filled states, over all its element's atoms, and its marks are the means around their 10% and 90% points. Its count includes its share of the bonds, so a formally empty shell has one too.", "Energies are from the Fermi level, and states are counted down to −12 eV, or −17 for Ga 4s and Ga 4p. A shell may have gaps between its marks, so its centre is a mean and needn't be a level. Weight in a distant band can pull a mark far out, and the centre too.", "Densities of states are of both spins, and are converged to about 5%, except beside narrow peaks and in dips. Those at the Fermi level are averaged over about 0.1 eV, so beside a steep edge they take in its tail.", "The rest of the states lies in shells that aren't named, such as most elements' outer s, or in no orbital, as between the atoms. Most metals' empty p shells aren't projected on, so their neighbours' counts and shares take in part of that weight.", "The empty d shell of Sr is projected on for the shares, and not for the counts.", "The d shell of Sr is wide enough to take in part of the neighbours' states, so its weight at the Fermi level can be too high.", "These states are calculated without spin–orbit coupling, which would split Pt 5d."], "structure": {"cell": {"a": 5.833, "c": 8.771}, "sites": [["Sr", "4f", "1/3", "2/3", 0.0506], ["Pt", "2a", 0, 0, 0], ["Ga", "6h", 0.8436, 0.6872, 0.25]], "relaxed_in": "r²SCAN", "starting_structure": "a calculated one from the Alexandria database"}, "values": {"filled_shells": {"Pt 5d": {"electrons_per_atom": 9.0, "centre_eV": -3.48, "lower_mark_eV": -4.9, "upper_mark_eV": -2.3}, "Ga 4s": {"electrons_per_atom": 1.3, "centre_eV": -6.19, "lower_mark_eV": -9.1, "upper_mark_eV": -2.2}, "Ga 4p": {"electrons_per_atom": 2.5, "centre_eV": -2.65, "lower_mark_eV": -6.8, "upper_mark_eV": -0.5}}, "states_at_the_fermi_level_per_eV_per_atom": 0.31, "mean_states_per_eV_per_atom_in_ranges_from_the_fermi_level": {"−1.5 to 0 eV": 0.46, "−0.3 to 0 eV": 0.36, "0 to 0.3 eV": 0.35, "0 to 1.5 eV": 0.39}, "shares_at_the_fermi_level_percent": {"Ga 4p": 44, "Sr 4d": 31, "Pt 5d": 13, "Ga 4s": 7, "the rest": 5}, "states_at_the_fermi_level_per_eV_per_atom_of_its_element": {"Sr 4d": 0.29, "Pt 5d": 0.23, "Ga 4s": 0.046, "Ga 4p": 0.27}}, "ground_state": {"method": "r²SCAN", "program": "our DFT code", "energy_above_hull_meV_per_atom": 84, "magnetic_order": "none"}, "notes_on_the_results": {"notes": ["Within 1.5 eV of the Fermi level the density of states, per eV and atom and averaged over about 0.1 eV, is highest (0.67) at −1.35 eV. It stays above half of that from −1.93 to −0.08 eV, which reaches beyond those 1.5 eV. Within 1.5 eV of the Fermi level it is lowest (0.27) at +0.70 eV.", "The remaining notes are on the crystal's structure and ground state.", "Another structure of this formula, one from Alexandria in space group Pmm2, lies 43 meV per atom below the crystal."]}, "run_times": {"this_property": ["Our DFT code, r²SCAN single point with density of states, 2 runs (12 atoms, 196 k-points, 1,352-point k-mesh for the density of states): 18 to 41 s each on 16 vCPUs (Intel Xeon).", "Of these, the runs added for the analysis of the shells (methods run: r²SCAN) used 11 vCPU-minutes.", "Of these, the runs added for the analysis of the Fermi level (methods run: r²SCAN) used 4.8 vCPU-minutes.", "A calculation may also rest on runs that weren't added for it."]}}